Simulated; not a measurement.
{"title": "Infrared bands before and after a step. First ligand exchange, on Si₀.₅Ge₀.₅(100), with OH on each dimer's Si and H on its Ge, on alternate sides of the row: HfCl₄ binds at O–H and loses Cl as HCl", "sort": "first ligand exchange", "process": "Steps of this sort occur in a precursor's half-cycle of atomic layer deposition. These molecules and this surface are one of many combinations that were calculated for comparison, and need not be a working process.", "equation": "O–H* + HfCl₄ → O–HfCl₃* + HCl", "notation": "A star marks what is bound to the surface.", "surface": "Si₀.₅Ge₀.₅(100), with OH on each dimer's Si and H on its Ge, on alternate sides of the row", "molecules": ["HfCl₄, hafnium tetrachloride", "HCl, hydrogen chloride"], "series": [{"series": "on several surfaces: HfCl₄ binds at X–H and loses Cl as HCl", "what_changes": "the surface", "here": "Si₀.₅Ge₀.₅(100), with OH on each dimer's Si and H on its Ge, on alternate sides of the row"}, {"series": "on Si₀.₅Ge₀.₅(100), with OH on each dimer's Si and H on its Ge, on alternate sides of the row: MCl₄ binds at O–H and loses Cl as HCl", "what_changes": "the central atom M", "here": "Hf"}, {"series": "on Si₀.₅Ge₀.₅(100), with OH on each dimer's Si and H on its Ge, on alternate sides of the row: HfL₄ binds at O–H and loses L as HL", "what_changes": "the ligand L", "here": "Cl"}], "method": {"structures": "The slab was cut from the bulk crystal, with 7 atomic layers and an H-capped back. The lowest 2 layers and their H are held. The best arrangements from annealing with the learned potential PET-MAD-S were at most 0.01 eV lower in DFT. The cell has r²SCAN+rVV10's own lattice constants. The alloy is one random arrangement, with each layer half Ge and every dimer Si–Ge, whereas Ge gathers at a real face. A learned potential (or in a few steps a rule) proposed the step's product, and r²SCAN+rVV10 in our DFT code relaxed it and the surface before the step. Lower forms may exist. The periodic cell is 11.07 by 11.07 Å at 90°, with about 10 Å of vacuum along z. For this record each method relaxed all but the 32 held atoms again, in that same cell, by our quasi-Newton optimiser on VASP's forces, to 0.015 eV/Å unless a doubt says otherwise.", "dft": "Plane-wave PAW DFT in VASP 6.6.1, with a cutoff of 520 eV, a 2×2 mesh of k-points shifted from Γ by 0.5 and 0.5 of a step, Gaussian smearing of 0.01 eV, a dipole correction, and no spin unless a note says so. The slab's Ge has no semicore shells, but for some or all of the atoms that move. A value is r²SCAN+rVV10's unless it names another method.", "vibrations": "Each method's force constants are from central differences of its forces, at ±0.03 Å, or ±0.015 Å for an H on C, N, O, F or another H. Only the atoms whose positions are listed move: the added and the reacting groups, some other groups whose bond to H the step stretches, shortens or turns, and some of the atoms that hold them. The others are held in place, and atoms that a translation of the slab relates share their constants.", "bands": "A band gathers nearby modes with one assignment, and gives their summed intensity and their mean wavenumber, weighted by the intensities of r²SCAN+rVV10's modes. Another method's modes, and those with every moving H replaced by D, are matched by overlap, and left out where that is poor. Modes under 300 cm⁻¹ aren't given, nor the slab's own, nor most that are dark because like groups move out of phase. A band's coupling is the kinetic energy that the held neighbours would have as free masses, as a share of its own. It's stated from 4%, where the band is less sure, and the band is left out from 8%, or from 30% for a ligand's own motion. Some that are given still lie among the slab's own phonons, and would mix with them.", "assignments": "Our code makes the assignments, by each bond's share of the potential energy and the bends' kinetic energies. Shares are rough for bends, and for bonds in a ring or a bridge, so a name with a share under half is unsure too. “On” lists a group's bonded neighbours, and a dash says nothing of a bond's order. Symmetric and antisymmetric compare a bridge's bonds to like atoms, and otherwise the like bonds of the atom that is named first. A group is called hydrogen-bonded if its H points towards a C, N, O or F within 2.2 Å, and weakly so within 2.6 Å. Those limits are 2.3 and 2.9 Å for a heavier chalcogen or halogen, and 1.8 and 2.05 Å for a hydride. A force constant is the Cartesian one between the bond's two atoms, along the bond, and not a valence one.", "intensities": "An intensity is the usual double-harmonic one, per mole of cells, for only the named directions of the field. The normal one is from the slope of the whole cell's dipole, so it includes the slab's screening, and is that for a field in the vacuum. That slope is found from the forces in fields of ±0.1 V/Å. The in-plane one sums both directions, from PBEsol's Born charges by perturbation theory, with no dipole correction. These are rough on so few k-points, and what their sum misses zero by is taken off the slab's own heavy atoms. ", "anharmonicity": "“With anharmonicity” is an estimate for stretches of H, which takes each bond as a Morse oscillator whose exponent is from DFT's forces at ±0.06 Å, with one exponent for all of a carbon's H. It's rough for hydrogen-bonded groups."}, "known_errors": ["Against 31 measured bands of groups on semiconductors, r²SCAN+rVV10's wavenumbers (with anharmonicity for stretches of H, and otherwise harmonic) are a median 0.6% off, or 12 cm⁻¹, with 12 too high. 30 are within 6%, and the worst is 7% off. Of 23 differences of 20 cm⁻¹ or more between like bands, 23 have the right sign, and their median error is 30%. That passed our marks, which were a median of 2.5%, nine in ten within 6%, four signs in five, and differences to 50%.", "Intensities weren't checked on surfaces. In 21 measured bands of 8 small gases, r²SCAN+rVV10's are a median 18% off, and lie between 0.7 and 1.6 times the measured ones, which are themselves unsure by 10 to 20%.", "The former's intensities of over 10 km/mol changed by a median of under 1% (at most 87%).", "The former's intensities of over 10 km/mol changed by a median 3% (at most 25%).", "Wavenumbers are unscaled, and are for this one structure at rest, with its periodic images moving in phase. Overtones, Fermi resonances, line widths, temperature, other conformers and sites, and coupling to groups that are held are all left out."], "before_the_step": {"moving_atoms": "GeSi₃H₄O₃", "modes_given": "12 of 33", "bands": [{"assignment": "O–H stretch of OH on Si", "at": "O73 O79 O82", "modes": 3, "harmonic_per_cm": {"r²SCAN+rVV10": 3800, "rev-vdW-DF2": 3664, "PBEsol": 3692}, "range_per_cm": [3797, 3804], "with_anharmonicity_per_cm": 3611, "harmonic_with_D_per_cm": 2767, "bond_Å": {"r²SCAN+rVV10": 0.962, "rev-vdW-DF2": 0.973, "PBEsol": 0.973}, "force_constant_eV_per_Å2": 49.6}, {"assignment": "Ge–H stretch of GeH on three Si", "at": "Ge50", "modes": 1, "harmonic_per_cm": {"r²SCAN+rVV10": 2040, "rev-vdW-DF2": 1956, "PBEsol": 1985}, "with_anharmonicity_per_cm": 1958, "harmonic_with_D_per_cm": 1452, "bond_Å": {"r²SCAN+rVV10": 1.544, "rev-vdW-DF2": 1.558, "PBEsol": 1.551}, "force_constant_eV_per_Å2": 14.6}, {"assignment": "Si–O stretch of OH on Si", "at": "O73 O79 O82", "share_percent": 54, "mixed_with": "bend of OH on Si (29%); motion of the slab's own bonds (17%)", "modes": 3, "harmonic_per_cm": {"r²SCAN+rVV10": 807, "rev-vdW-DF2": 776, "PBEsol": 782}, "range_per_cm": [792, 813], "by_field_per_cm": {"normal": 813, "in_plane": 803}, "bond_Å": {"r²SCAN+rVV10": 1.66, "rev-vdW-DF2": 1.677, "PBEsol": 1.67}, "force_constant_eV_per_Å2": 24.3}, {"assignment": "bend of GeH on three Si", "at": "Ge50", "modes": 2, "harmonic_per_cm": {"r²SCAN+rVV10": 566, "rev-vdW-DF2": 536, "PBEsol": 540}, "range_per_cm": [549, 573], "harmonic_with_D_per_cm": 405, "normal_intensity_km_per_mol": {"r²SCAN+rVV10": 0.8, "rev-vdW-DF2": 0.9, "PBEsol": 0.7}}], "agreement": "rev-vdW-DF2's wavenumbers lie a mean 4.0% below r²SCAN+rVV10's, and it agrees on the order of 1 of 1 pair of bands 20 to 200 cm⁻¹ apart. PBEsol's wavenumbers lie a mean 3.2% below r²SCAN+rVV10's, and it agrees on the order of 1 of 1 pair of bands 20 to 200 cm⁻¹ apart.", "positions_Å": "Si49 6.04 5.10 13.89; Ge50 8.79 7.77 13.88; Si53 10.53 6.03 13.91; Si55 11.55 10.61 13.84; O73 5.58 5.55 15.42; H74 6.13 6.20 15.86; H75 8.36 8.12 15.32; O79 10.88 5.49 15.44; H80 11.42 6.07 15.99; O82 11.07 11.06 15.37; H83 11.65 11.68 15.83"}, "after_the_step": {"moving_atoms": "HfGeSi₃H₃O₃Cl₃", "modes_given": "14 of 42", "bands": [{"assignment": "O–H stretch of weakly hydrogen-bonded OH on Si", "at": "O73 O82", "modes": 2, "harmonic_per_cm": {"r²SCAN+rVV10": 3762, "rev-vdW-DF2": 3627, "PBEsol": 3616}, "range_per_cm": [3759, 3764], "with_anharmonicity_per_cm": 3566, "harmonic_with_D_per_cm": 2740, "bond_Å": {"r²SCAN+rVV10": 0.963, "rev-vdW-DF2": 0.974, "PBEsol": 0.976}, "force_constant_eV_per_Å2": 48.7, "hydrogen_bond": "2.51 Å from H to Cl"}, {"assignment": "Ge–H stretch of GeH on three Si", "at": "Ge50", "modes": 1, "harmonic_per_cm": {"r²SCAN+rVV10": 2081, "rev-vdW-DF2": 2001, "PBEsol": 2030}, "with_anharmonicity_per_cm": 2001, "harmonic_with_D_per_cm": 1482, "bond_Å": {"r²SCAN+rVV10": 1.537, "rev-vdW-DF2": 1.55, "PBEsol": 1.543}, "force_constant_eV_per_Å2": 15.3}, {"assignment": "Si–O stretch of O on Hf and Si", "at": "O79", "share_percent": 56, "mixed_with": "Hf–O stretch of O on Hf and Si (43%)", "modes": 1, "harmonic_per_cm": {"r²SCAN+rVV10": 972, "rev-vdW-DF2": 932, "PBEsol": 941}, "harmonic_with_D_per_cm": 971, "bond_Å": {"r²SCAN+rVV10": 1.667, "rev-vdW-DF2": 1.685, "PBEsol": 1.682}, "force_constant_eV_per_Å2": 19.2}, {"assignment": "Si–O stretch of OH on Si", "at": "O73 O82", "share_percent": 58, "mixed_with": "motion of the slab's own bonds (23%); bend of OH on Si (18%)", "modes": 2, "harmonic_per_cm": {"r²SCAN+rVV10": 896, "rev-vdW-DF2": 866, "PBEsol": 872}, "harmonic_with_D_per_cm": 848, "normal_intensity_km_per_mol": {"r²SCAN+rVV10": 0.1, "rev-vdW-DF2": 0.1, "PBEsol": 0.2}, "bond_Å": {"r²SCAN+rVV10": 1.652, "rev-vdW-DF2": 1.669, "PBEsol": 1.662}, "force_constant_eV_per_Å2": 25.0}, {"assignment": "bend of OH on Si", "at": "O73 O82", "share_percent": 44, "mixed_with": "Si–O stretch of OH on Si (40%)", "modes": 2, "harmonic_per_cm": {"r²SCAN+rVV10": 796, "rev-vdW-DF2": 768, "PBEsol": 770}, "range_per_cm": [787, 797], "harmonic_with_D_per_cm": 626}, {"assignment": "bend of GeH on three Si", "at": "Ge50", "modes": 2, "harmonic_per_cm": {"r²SCAN+rVV10": 561, "rev-vdW-DF2": 533, "PBEsol": 536}, "range_per_cm": [553, 564], "harmonic_with_D_per_cm": 400, "normal_intensity_km_per_mol": {"r²SCAN+rVV10": 0.9, "rev-vdW-DF2": 0.8, "PBEsol": 0.7}}, {"assignment": "Hf–O stretch of O on Hf and Si", "at": "O79", "share_percent": 39, "mixed_with": "Si–O stretch of O on Hf and Si (30%); motion of the slab's own bonds (26%)", "modes": 1, "harmonic_per_cm": {"r²SCAN+rVV10": 458, "rev-vdW-DF2": 440, "PBEsol": 444}, "harmonic_with_D_per_cm": 473, "normal_intensity_km_per_mol": {"r²SCAN+rVV10": 0.4, "rev-vdW-DF2": 0.2, "PBEsol": 0.2}, "in_plane_intensity_km_per_mol": {"PBEsol": 1.9}, "bond_Å": {"r²SCAN+rVV10": 1.883, "rev-vdW-DF2": 1.891, "PBEsol": 1.884}, "force_constant_eV_per_Å2": 26.0}, {"assignment": "antisymmetric Hf–Cl stretch of Cl on Hf", "at": "Cl87 Cl88 Cl89", "share_percent": 77, "mixed_with": "motion of the slab's own bonds (18%)", "coupling_percent": 6, "modes": 2, "harmonic_per_cm": {"r²SCAN+rVV10": 387, "rev-vdW-DF2": 377, "PBEsol": 382}, "range_per_cm": [377, 397], "by_field_per_cm": {"normal": 396, "in_plane": 386}, "harmonic_with_D_per_cm": 388, "bond_Å": {"r²SCAN+rVV10": 2.318, "rev-vdW-DF2": 2.328, "PBEsol": 2.314}, "force_constant_eV_per_Å2": 15.5}, {"assignment": "symmetric Hf–Cl stretch of Cl on Hf", "at": "Cl87 Cl88", "modes": 1, "harmonic_per_cm": {"r²SCAN+rVV10": 368, "rev-vdW-DF2": 356, "PBEsol": 361}, "harmonic_with_D_per_cm": 365, "bond_Å": {"r²SCAN+rVV10": 2.329, "rev-vdW-DF2": 2.339, "PBEsol": 2.326}, "force_constant_eV_per_Å2": 14.5}], "agreement": "rev-vdW-DF2's wavenumbers lie a mean 3.7% below r²SCAN+rVV10's, and it agrees on the order of 8 of 8 pairs of bands 20 to 200 cm⁻¹ apart. PBEsol's wavenumbers lie a mean 2.9% below r²SCAN+rVV10's, and it agrees on the order of 8 of 8 pairs of bands 20 to 200 cm⁻¹ apart.", "positions_Å": "Si49 6.07 5.08 13.91; Ge50 8.78 7.78 13.89; Si53 10.52 6.06 13.85; Si55 11.54 10.61 13.85; O73 5.79 5.46 15.49; H74 4.90 5.72 15.76; H75 8.39 8.13 15.33; O79 10.93 5.59 15.40; O82 11.03 11.04 15.37; H83 11.49 11.76 15.82; Hf85 11.61 5.03 17.06; Cl87 11.22 2.74 17.30; Cl88 13.89 5.49 17.08; Cl89 10.54 6.21 18.73"}, "difference_spectrum": {"about": "r²SCAN+rVV10's harmonic spectrum of the moving groups alone, after the step less before, for a field along the normal, with Gaussian lines 20 cm⁻¹ wide at half height. These are its largest peaks above 1040 cm⁻¹ that come from the bands given, each as the km/mol of one line of the same height. A band that only shifts makes a loss beside a gain, though one of the two can be too low or too weak to be listed. Gases aren't included. Nor are any groups that were held, whose intensities can change by as much or more, as an adsorbate screens or turns them.", "peaks": [{"per_cm": 3802, "mostly": "O–H stretch of OH on Si"}, {"per_cm": 3763, "mostly": "O–H stretch of weakly hydrogen-bonded OH on Si"}, {"per_cm": 2081, "mostly": "Ge–H stretch of GeH on three Si"}, {"per_cm": 2040, "mostly": "Ge–H stretch of GeH on three Si"}], "held_groups": "By PBEsol's forces in fields of ±0.1 V/Å, and with each bond as a local mode, the held bonds' stretches' summed normal intensity goes from 86 to 62 km/mol for 3 Ge–H and from 18 to 16 km/mol for 1 O–H."}, "run_times": ["r²SCAN+rVV10 relaxation in VASP, after a rough warm-up in PBEsol, 2 runs (84 to 87 atoms): 683 to 900 s each on 32 vCPUs (AMD EPYC).", "r²SCAN+rVV10 force constants and dipole derivatives by finite differences in VASP, after a rough warm-up in PBEsol, 13 runs (84 to 87 atoms): 1,223 to 6,816 s each on 32 vCPUs (AMD EPYC, Intel Xeon).", "r²SCAN+rVV10 forces in two fields along the normal in VASP, after a rough warm-up in PBEsol, 2 runs (84 to 87 atoms): 663 to 1,704 s each on 32 vCPUs (AMD EPYC).", "rev-vdW-DF2 relaxation in VASP, after a rough warm-up in PBEsol, 2 runs (84 to 87 atoms): 1,123 to 1,189 s each on 16 vCPUs (AMD EPYC).", "rev-vdW-DF2 force constants and dipole derivatives by finite differences in VASP, after a rough warm-up in PBEsol, 12 runs (84 to 87 atoms): 1,272 to 10,583 s each on 16 vCPUs (AMD EPYC, Intel Xeon).", "rev-vdW-DF2 forces in two fields along the normal in VASP, after a rough warm-up in PBEsol, 2 runs (84 to 87 atoms): 731 to 922 s each on 16 vCPUs (AMD EPYC).", "PBEsol relaxation in VASP, after a rough warm-up in PBEsol, 2 runs (84 to 87 atoms): 426 to 613 s each on 16 vCPUs (AMD EPYC).", "PBEsol force constants and dipole derivatives by finite differences in VASP, after a rough warm-up in PBEsol, 12 runs (84 to 87 atoms): 558 to 5,265 s each on 16 vCPUs (AMD EPYC, Intel Xeon).", "PBEsol Born charges by perturbation theory in VASP, after a rough warm-up in PBEsol, 2 runs (84 to 87 atoms): 1,688 to 2,208 s each on 16 vCPUs (AMD EPYC).", "PBEsol forces in two fields along the normal in VASP, after a rough warm-up in PBEsol, 2 runs (84 to 87 atoms): 275 to 568 s each on 16 vCPUs (AMD EPYC)."]}